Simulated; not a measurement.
{"formula": "La3SiN", "space_group": "P4/mbm", "property": "orbital make-up of the electronic states", "method": {"name": "r²SCAN+rVV10, with Löwdin's projections of the states", "program": "our DFT code", "known_error": "In our tests on 61 crystals, our DFT code and VASP agreed within 0.05 eV on a centre and 1 point on a share nine times in ten, but another choice of orbitals often changes a share by 10 to 60% of itself, and typically moves a centre by 0.1 eV, or by 0.3 for an early metal's d and 0.7 for a metal's p."}, "notes": ["Our DFT code projects the states on free atoms' orbitals, made orthogonal by Löwdin's method, and our own script averages over energy, so counts and shares are approximate.", "A shell's centre is the mean energy of the middle 80% of its filled states, over all its element's atoms, and its marks are the means around their 10% and 90% points. Its count includes its share of the bonds, so a formally empty shell has one too.", "What a shell has below the lowest energy that is counted, as in the 2s bands of N, O and F, is left out, so its count can be short.", "Energies are from the Fermi level, and states are counted down to −12 eV. A shell may have gaps between its marks, so its centre is a mean and needn't be a level. Weight in a distant band can pull a mark far out, and the centre too.", "Densities of states are of both spins, and are converged to about 5%, except beside narrow peaks and in dips. Those at the Fermi level are averaged over about 0.1 eV, so beside a steep edge they take in its tail.", "The rest of the states lies in shells that aren't named, such as most elements' outer s, or in no orbital, as between the atoms. Most metals' empty p shells aren't projected on, so their neighbours' counts and shares take in part of that weight.", "The d shell of La is wide enough to take in part of the neighbours' states, so its weight in the filled states and at the Fermi level can be too high.", "The f shell of La is empty in the free atom, so its count is mixed in from other states, and its weight in the filled states and at the Fermi level depends much on the projection."], "caution": "The crystal's structure or ground state is in some doubt; see the notes after the results.", "structure": {"cell": {"a": 6.928, "c": 5.189}, "sites": [["La", "2a", 0, 0, 0], ["La", "4h", 0.1899, 0.6899, 0.5], ["Si", "2d", 0, 0.5, 0], ["N", "2b", 0, 0, 0.5]], "relaxed_in": "r²SCAN+rVV10", "starting_structure": "a calculated one from the Alexandria database"}, "values": {"filled_shells": {"La 5d": {"electrons_per_atom": 1.9, "centre_eV": -2.0, "lower_mark_eV": -4.9, "upper_mark_eV": -0.2}, "La 4f": {"electrons_per_atom": 0.2, "centre_eV": -2.04, "lower_mark_eV": -3.8, "upper_mark_eV": -0.2}, "Si 3p": {"electrons_per_atom": 3.0, "centre_eV": -1.83, "lower_mark_eV": -2.6, "upper_mark_eV": -1.1}, "N 2p": {"electrons_per_atom": 3.9, "centre_eV": -3.18, "lower_mark_eV": -4.2, "upper_mark_eV": -2.2}}, "states_at_the_fermi_level_per_eV_per_atom": 0.64, "mean_states_per_eV_per_atom_in_ranges_from_the_fermi_level": {"−1.5 to 0 eV": 0.45, "−0.3 to 0 eV": 0.68, "0 to 0.3 eV": 0.64, "0 to 1.5 eV": 0.9}, "shares_at_the_fermi_level_percent": {"La 5d": 79, "La 4f": 8, "Si 3p": 5, "N 2p": 1, "the rest": 7}, "states_at_the_fermi_level_per_eV_per_atom_of_its_element": {"La 5d": 0.84, "La 4f": 0.081, "Si 3p": 0.17, "N 2p": 0.038}}, "ground_state": {"method": "r²SCAN+rVV10", "program": "our DFT code", "energy_above_hull_meV_per_atom": 24, "magnetic_order": "ferromagnetic", "kind_of_order_is_decided_in_this_method": false}, "notes_on_the_results": {"notes": ["Within 1.5 eV of the Fermi level the density of states, per eV and atom and averaged over about 0.1 eV, is highest (1.37) at +1.20 eV. Within 1.5 eV of the Fermi level it is lowest (0.16) at −0.90 eV.", "The remaining notes are on the crystal's structure and ground state.", "The magnetic order is undecided, since the lowest states are too close to rank with confidence. DFT often gives a metal weak moments that the real one lacks, so this one's may not be real."]}, "run_times": {"this_property": ["Our DFT code, r²SCAN+rVV10 single point with density of states, 2 runs (10 atoms, 1,300-point k-mesh for the density of states, spin-polarised): 99 s (704 k-points) and 1.7 min (175 k-points) on 16 vCPUs (AMD EPYC)."]}}